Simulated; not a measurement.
{"formula": "CeN", "space_group": "Fm-3m", "property": "relaxed structure and ground state", "method": {"name": "r²SCAN+rVV10", "program": "dft", "in_general": "The crystal is relaxed with density functional theory in a plane-wave PAW code, using r²SCAN+rVV10, with spin. That is r²SCAN, a meta-GGA functional, with the nonlocal rVV10 term for dispersion forces. DFT starts from a learned potential's guess (PET-MAD or PET-OMat) where that lies near the starting structure, and from the starting structure too where the guess goes far. A few collinear magnetic orders are tried wherever a moment survives, and the relaxation keeps the starting symmetry unless such an order lowers it. All this is at 0 K, for perfectly ordered crystals, without zero-point energy, spin–orbit coupling or a Hubbard U."}, "notes": ["r²SCAN leaves the 4f electron of trivalent Ce at the Fermi level, which can make an insulator a metal. A partly filled 4f shell has several states in r²SCAN, and a calculation can end in one that is up to 0.1 eV per atom above the lowest."], "values": {"volume_Å3_per_atom": 16.17, "density_g_per_cm3": 7.91, "formation_energy_eV_per_atom": -1.75, "cohesive_energy_eV_per_atom": 6.32, "band_gap_eV": 0.0, "magnetic_order": "ferromagnetic", "net_spin_moment_μB_per_formula_unit": 0.66, "largest_atomic_spin_moment_μB": 0.56}, "structure": {"cell": {"a": 5.058}, "sites": [["Ce", "4a", 0, 0, 0], ["N", "4b", 0.5, 0.5, 0.5]], "relaxed_in": "r²SCAN+rVV10", "starting_structure": "a measured one from the Crystallography Open Database", "before_relaxation": {"space_group": "Fm-3m", "cell": {"a": 5.011}, "sites": [["Ce", "4a", 0, 0, 0], ["N", "4b", 0.5, 0.5, 0.5]]}}, "measured": ["Measured at an unlisted temperature: a = 5.011 Å (Wyckoff, Crystal Structures, volume 1, 1963; COD 9008612). The relaxed volume is 2.8% larger."], "notes_on_the_results": {"notes": ["Relaxed CeN: space group Fm-3m, 2 atoms in the primitive cell, 16.17 Å³ per atom, 7.91 g/cm³", "Neighbours: Ce has 6 N at 2.53 Å and 12 Ce at 3.58 Å [CeN₆ octahedron]. N has 6 Ce at 2.53 Å.", "Formation energy: −1.750 eV per atom, from fcc Ce (space group Fm-3m) and N₂ molecules.", "Cohesive energy: 6.32 eV per atom, from free atoms. The elements' own are Ce 4.35, N 4.80. These all leave out spin–orbit coupling, which usually lowers a free atom's energy more than a bound one's, and so would probably lower the crystal's cohesive energy.", "Magnetism: ferromagnetic, with a net moment of 0.66 μB per formula unit (μ₀M = 0.238 T). The pairs that N bridges at over 140° are Ce–N–Ce at 5.06 Å (180°). The moments within atomic spheres, whose radii are about 0.4 of each atom's shortest bond and so grow with it, are Ce 0.56, N −0.05 μB.", "This is the lowest state found from seven collinear starts. On the structure relaxed from parallel spins, rougher runs with fewer k-points give the states these energies in meV per Ce, by the share of Ce–Ce pairs that are opposed: parallel, 0; 1/3 at 3.58 Å and 1/3 at 5.06 Å, +6.2; half at 3.58 Å and 2/3 at 5.06 Å, +11.4; 2/3 at 3.58 Å and none at 5.06 Å, +15.9; half at 3.58 Å and all at 5.06 Å, +16.3. With each relaxed and with the full k-points, the best other state lies 5.5 meV per Ce higher. The list leaves out further states, from +17.1 up.", "Band gap (r²SCAN+rVV10): none, so it is a metal. The density of states at the Fermi level, averaged over about 0.1 eV, is 0.90 per eV per atom. Its spin polarisation is 64%, in favour of the majority spin."]}, "run_times": {"this_calculation": ["r²SCAN+rVV10 single point, 7 runs: from 3 s (2 atoms, 12×12×12 k-mesh, light settings) to 37 s (8 atoms, 432 k-points, spin-polarised, light settings) on 4 vCPUs (AMD EPYC), summing to 2.4 min.", "r²SCAN+rVV10 single point, 2 runs (8 atoms, spin-polarised): 23 s (2,048 k-points) and 35 s (432 k-points, light settings) on 16 vCPUs (AMD EPYC).", "r²SCAN+rVV10 relaxation (2 atoms, 14×14×14 k-mesh, spin-polarised, 5 steps): 27 s on 4 vCPUs (AMD EPYC).", "r²SCAN+rVV10 relaxation, 4 runs (spin-polarised): from 26 s (2 atoms, 19×19×19 k-mesh, 4 steps) to 2.1 min (4 atoms, 4,096 k-points, 5 steps) on 16 vCPUs, summing to 3.5 min.", "r²SCAN+rVV10 single point with band energies (2 atoms, 8,192 k-points, bands at 199 k-points, spin-polarised): 16 s on 4 vCPUs (AMD EPYC).", "Together these used 84 vCPU-minutes."]}}